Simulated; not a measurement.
{"formula": "CrZn3", "space_group": "Cmcm", "property": "plasma frequency and Fermi velocity", "method": {"name": "r²SCAN", "program": "The DFT code and BoltzTraP2 26.3.1", "known_error": "In our tests on 28 metals, its plasma frequencies missed the measured ones by 13% in the median and were mostly too high, most of all in the magnets Fe and FeSn, at 1.7 and 2.6 times the measured."}, "notes": ["BoltzTraP2 interpolated the bands from 1088 irreducible k-points. The sums over the Fermi surface are at 300 K, without spin–orbit coupling. The plasma frequency is Drude's, unscreened. All electrons are taken to have one mean free path λ, which isn't calculated. Correlations that make electrons heavier are left out.", "These are the figures of the magnetic order that is given, and can change much with that order.", "The remaining notes are on the crystal's structure and ground state.", "r²SCAN puts the magnetic metals Cr, Fe and Co too low in energy beside many of their compounds, so one that has been made can seem unstable, most of all where that element is among its competing phases.", "r²SCAN can give a metal moments that are too large, or that the real one lacks, and can choose the wrong order."], "structure": {"cell": {"a": 5.456, "b": 9.564, "c": 4.352}, "sites": [["Cr", "4c", 0, 0.1724, 0.25], ["Zn", "4c", 0, 0.6624, 0.25], ["Zn", "8g", 0.2542, 0.4194, 0.25]], "relaxed_in": "r²SCAN", "starting_structure": "a calculated one from the Open Quantum Materials Database"}, "values": {"plasma_frequency_eV": 3.81, "rms_fermi_velocity_1e5_m_per_s": 4.68, "resistivity_times_mean_free_path_1e-16_ohm_m2": 17.1, "lowest_plasma_frequency_eV": 2.32, "highest_plasma_frequency_eV": 4.96, "resistivity_times_mean_free_path_along_best_axis_1e-16_ohm_m2": 11.1, "resistivity_times_mean_free_path_along_worst_axis_1e-16_ohm_m2": 41.2}, "ground_state": {"method": "r²SCAN", "program": "dft", "energy_above_hull_meV_per_atom": 64, "magnetic_order": "antiferromagnetic"}, "notes_on_the_results": {"notes": ["The plasma frequency is 4.96 eV along c, 3.67 along a and 2.32 along b, with a root mean square of 3.81. On their own k-mesh, these sums have 0.36 states per eV and atom at the Fermi level.", "The resistivity times λ is 11.1 × 10⁻¹⁶ Ω m² along c, 16.3 along a and 41.2 along b, with a harmonic mean of 17.1."]}, "run_times": {"this_property": ["r²SCAN single point with band energies, 8 runs (16 atoms, 392 k-points, spin-polarised): from 15 s (bands at 72 k-points) to 1.9 min (bands at 320 k-points) on 16 vCPUs, summing to 6.1 min.", "BoltzTraP2, band interpolation and Boltzmann transport, 4 runs (16 atoms): from 5 s (14 bands, 72 irreducible k-points) to 16 s (16 bands, 1,088 irreducible k-points) on 4 vCPUs (AMD EPYC), summing to 36 s.", "Together these used 1.7 vCPU-hours."]}}